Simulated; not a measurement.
{"formula": "ScHf4N5", "space_group": "I4/m", "property": "orbital make-up of the electronic states", "method": {"name": "r²SCAN, with Löwdin's projections of the states", "program": "our DFT code", "known_error": "In our tests on 61 crystals, our DFT code and VASP agreed within 0.05 eV on a centre and 1 point on a share nine times in ten, but another choice of orbitals often changes a share by 10 to 60% of itself, and typically moves a centre by 0.1 eV, or by 0.3 for an early metal's d and 0.7 for a metal's p."}, "notes": ["Our DFT code projects the states on free atoms' orbitals, made orthogonal by Löwdin's method, and our own script averages over energy, so counts and shares are approximate.", "A shell's centre is the mean energy of the middle 80% of its filled states, over all its element's atoms, and its marks are the means around their 10% and 90% points. Its count includes its share of the bonds, so a formally empty shell has one too.", "What a shell has below the lowest energy that is counted, as in the 2s bands of N, O and F, is left out, so its count can be short.", "Energies are from the Fermi level, and states are counted down to −12 eV. A shell may have gaps between its marks, so its centre is a mean and needn't be a level. Weight in a distant band can pull a mark far out, and the centre too.", "Densities of states are of both spins, and are converged to about 5%, except beside narrow peaks and in dips. Those at the Fermi level are averaged over about 0.1 eV, so beside a steep edge they take in its tail.", "The rest of the states lies in shells that aren't named, such as most elements' outer s, or in no orbital, as between the atoms. Most metals' empty p shells aren't projected on, so their neighbours' counts and shares take in part of that weight.", "The d shell of Sc is wide enough to take in part of the neighbours' states, so its weight in the filled states and at the Fermi level can be too high.", "These states are calculated without spin–orbit coupling, which would split Hf 5d."], "structure": {"cell": {"a": 7.139, "c": 4.519}, "sites": [["Sc", "2a", 0, 0, 0], ["Hf", "8h", 0.201, 0.3974, 0], ["N", "2b", 0, 0, 0.5], ["N", "8h", 0.0987, 0.6992, 0]], "relaxed_in": "r²SCAN", "starting_structure": "a calculated one from the Alexandria database"}, "values": {"filled_shells": {"Sc 3d": {"electrons_per_atom": 1.6, "centre_eV": -4.33, "lower_mark_eV": -7.0, "upper_mark_eV": -0.6}, "Hf 5d": {"electrons_per_atom": 2.4, "centre_eV": -4.78, "lower_mark_eV": -7.4, "upper_mark_eV": -0.6}, "N 2p": {"electrons_per_atom": 4.2, "centre_eV": -5.65, "lower_mark_eV": -7.4, "upper_mark_eV": -4.0}}, "states_at_the_fermi_level_per_eV_per_atom": 0.27, "mean_states_per_eV_per_atom_in_ranges_from_the_fermi_level": {"−1.5 to 0 eV": 0.19, "−0.3 to 0 eV": 0.24, "0 to 0.3 eV": 0.29, "0 to 1.5 eV": 0.34}, "shares_at_the_fermi_level_percent": {"Hf 5d": 65, "N 2p": 17, "Sc 3d": 14, "the rest": 4}, "states_at_the_fermi_level_per_eV_per_atom_of_its_element": {"Sc 3d": 0.39, "Hf 5d": 0.44, "N 2p": 0.093}}, "ground_state": {"method": "r²SCAN", "program": "our DFT code", "energy_above_hull_meV_per_atom": 10, "magnetic_order": "none"}, "notes_on_the_results": {"notes": ["Within 1.5 eV of the Fermi level the density of states, per eV and atom and averaged over about 0.1 eV, is highest (0.39) at +1.25 eV. Within 1.5 eV of the Fermi level it is lowest (0.13) at the lower end of that range."]}, "run_times": {"this_property": ["Our DFT code, r²SCAN single point with density of states (10 atoms, 9×9×9 k-mesh, 17×17×17 k-mesh for the density of states): 35 s on 16 vCPUs (AMD EPYC)."]}}